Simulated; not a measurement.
{"formula": "Hf2Cu2Be15", "space_group": "R-3m", "property": "optical response and colour of a metal", "method": {"name": "r²SCAN", "program": "dft", "known_error": "In our tests on 21 metals, its reflectance near 633 nm missed the measured one by 4 percentage points in the median, but by 19 to 28 in copper, TiN and AuAl₂, and in an earlier test by 38 in VN."}, "notes": ["The spectrum is that of independent particles, without local fields or spin–orbit coupling. The free electrons' damping isn't calculated, but taken as 0.1 eV. The transitions between bands are smeared by 0.1 eV, and their lifetimes, which would smooth peaks and dips, are left out.", "A reflectance is a flat surface's at normal incidence, and the colour is that of its mirror reflection in daylight. They and ε are means over polarisations. The film is free-standing and has that mean ε, and the sunlight is AM1.5G. The sphere is far smaller than the wavelength, and a value for a range is a mean over photon energy.", "The lowest plasmon is taken as the first energy at which ε₁ rises through zero with an ε₂ under 2, or under 5 if that zero is sharp. The strongest peak of energy loss can lie far higher. Over 8 eV ε₁ often grazes zero, so the plasmon can be many eV wide, and another zero could have counted. Its energy hasn't been tested against measurement."], "values": {"unscreened_plasma_energy_of_free_electrons_eV": 4.58, "least_unscreened_plasma_energy_over_polarisations_eV": 4.45, "polarisation_of_plasmon_and_onset": "none, as they are those of the mean ε", "lowest_plasmon_eV": 18.66, "interband_onset_eV": null, "reflectance_percent": {"450 nm": 49, "550 nm": 49, "633 nm": 56, "650 nm": 56}, "permittivity_at_633_nm": {"ε1": -4.2, "ε2": 16}, "interband_ε2": {"0.5 eV": 54, "0.75 eV": 45, "1 eV": 37, "1.25 eV": 30, "1.5 eV": 23, "2 eV": 15, "3 eV": 13, "5 eV": 10}, "plasmonic_quality_−ε1/ε2_at_633_nm": 0.27, "colour_CIELAB": {"L*": 76, "a*": 4, "b*": 2, "C*": 5}, "sunlight_absorbed_by_an_opaque_piece_percent": 41, "daylight_through_a_10_nm_film_percent": 31, "width_of_hyperbolic_range_eV": 0.0, "absorption_of_a_small_sphere_in_water_um2_per_um3": {"400 to 700 nm": 18, "700 to 1350 nm": 5.5}, "mean_interband_ε2_from_800_to_2500_nm": 37}, "structure": {"cell": {"a": 7.566, "c": 11.067}, "sites": [["Hf", "6c", 0, 0, 0.3439], ["Cu", "6c", 0, 0, 0.1049], ["Be", "9d", 0.5, 0, 0.5], ["Be", "18f", 0.2884, 0, 0], ["Be", "18h", 0.1653, 0.8347, 0.4907]], "relaxed_in": "r²SCAN", "starting_structure": "a calculated one from the Open Quantum Materials Database"}, "ground_state": {"method": "r²SCAN", "program": "dft", "energy_above_hull_meV_per_atom": 3, "magnetic_order": "none"}, "notes_on_the_results": {"notes": ["The free electrons' plasma energy is 4.58 eV (4.6 across c and 4.4 along c). The mean ε₁ first rises through zero at 2.34 eV, but with an ε₂ of 13 that is too damped to count as a plasmon. The lowest zero that is sharp, or has little loss, is the plasmon at 18.66 eV.", "The mean ε₂ of the transitions between bands is already over 1 at 0.3 eV, the lowest energy that is looked at, so no onset is given. A clear window, in which it stays under 1 just above the plasmon, is looked for only where the plasmon lies under 5 eV.", "At 633 nm, by axis, ε is −0.51 + 15i across c and −12 + 17i along c. Depending on the polarisation, it reflects 50% across c and 67% along c, a contrast of 17 points.", "The absorption of a small sphere of it in water has no strong, clear peak between 0.5 and 5 eV, but rises to 46 μm² per μm³ by 5 eV. The sphere's plasmon needs ε₁ near −3.5 and a small ε₂.", "From 2.03 eV to 2.84 eV, ε₁ is negative for one polarisation and positive for another, and that is the widest of several such stretches. But to count as hyperbolic it has to be larger in size than ε₂ in both, and no such range is 0.05 eV wide. Within that stretch it comes nearest at 2.56 eV, where ε is 2.7 + 15i across c and −2.2 + 12i along c."]}, "run_times": {"this_property": ["r²SCAN single point with independent-particle optics (19 atoms, 400 k-points, 135 bands, k·p interpolation between the k-points): 47 s on 4 vCPUs (AMD EPYC)."]}}